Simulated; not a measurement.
{"formula": "KAgS", "space_group": "Pnma", "property": "band gap under pressure", "method": {"name": "r²SCAN+rVV10, from cells of slightly less and more volume with the shape and atoms relaxed, at 0 K", "program": "dft", "known_error": "In our tests of r²SCAN on nine mostly stiff crystals without moments, the gap's dE/d ln V was on average 1.0 eV from the measured one and its dE/dP 7 meV per GPa, though a soft crystal's error per GPa can be many times that."}, "notes": ["The remaining notes are on the crystal's structure and ground state.", "r²SCAN+rVV10 puts Cu's and Ag's filled d levels too high, so such a compound's gap is typically 0.6 to 1.1 eV too narrow, and can close."], "values": {"gap_slope_with_pressure_meV_per_GPa": 91.3, "gap_slope_with_log_volume_eV": -1.35, "least_direct_gap_slope_with_log_volume_eV": -1.91, "hydrostatic_bulk_modulus_GPa": 14.8}, "structure": {"cell": {"a": 10.48, "b": 5.728, "c": 6.09}, "sites": [["K", "4c", 0.1541, 0.25, 0.468], ["Ag", "4a", 0, 0, 0], ["S", "4c", 0.3991, 0.25, 0.7567]], "relaxed_in": "r²SCAN+rVV10", "starting_structure": "a calculated one, made by putting other elements into a structure from the Materials Project or the Crystallography Open Database and relaxing it with the learned potential PET-OMat"}, "ground_state": {"method": "r²SCAN+rVV10", "program": "dft", "energy_above_hull_meV_per_atom": 18, "band_gap_eV": 2.5, "magnetic_order": "none"}, "notes_on_the_results": {"notes": ["With 2% less and more volume (steps of 0.02 in ln V), and the shape and atoms relaxed, the pressure changes by +0.30 and −0.29 GPa, which is a bulk modulus of 14.8 GPa. Each 1% of volume changes a by 0.32%, b by −0.01% and c by 0.69%.", "The r²SCAN+rVV10 gap changes by +26 meV when squeezed and by −28 meV when stretched, so dE/d ln V is −1.35 eV and dE/dP is 91.3 meV per GPa.", "The least direct gap changes by +38 meV when squeezed and by −38 meV when stretched, so its dE/d ln V is −1.91 eV and its dE/dP is 128.8 meV per GPa.", "The remaining notes are on the crystal's structure and ground state.", "The crystal lies 18 meV per atom above another structure of this formula, one from our own calculations in space group P6_3/mmc."]}, "run_times": {"this_property": ["r²SCAN+rVV10 relaxation in a fixed cell, 8 runs (12 atoms, 108 k-points): from 16 s (1 step) to 26 s (3 steps) on 16 vCPUs (Intel Xeon), summing to 2.5 min.", "r²SCAN+rVV10 single point with band energies, 3 runs (12 atoms, 36 k-points): from 7 s (bands at 30 k-points) to 13 s (bands at 76 k-points) on 16 vCPUs (Intel Xeon), summing to 31 s.", "Together these used 48 vCPU-minutes."]}}